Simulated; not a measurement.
{"series": "Ions by the loss of AsH3 from Hf(AsH3)X4, in the gas", "what_changes": "the ligand X", "about": "These values are gathered from the members' own records, and the series may have further members that aren't given here. A pair of members is compared in the methods that have both. The methods disagree on it if two put it in opposite orders, each by more than any stated margin, and it's otherwise too close to tell if one is within that margin. Signs are counted likewise. A percentage is null where the mean size is within the margin. Agreement between methods doesn't show that they're right.", "quantities": [{"quantity": "the threshold at 0 K of dissociative ionisation, in eV", "methods_and_checks": ["A threshold is the least energy that an electron has to bring for the parts at rest, with no barrier or resonance calculated, and a negative one means that the step gives out energy. Single points in PySCF, in a triple-zeta basis with diffuse functions (quadruple zeta for CCSD(T)), on ωB97X-D3(BJ) structures, with a shared spin–orbit shift and, unless the value is vertical, zero-point energy. A member may never have been made. Each ion has the lowest form that any start reached. Other isomers weren't searched for, and may lie lower. The check that follows covers only the members that are marked as within it. On 16 measured thresholds of dissociative ionisation (of halomethanes, three hydrides and three carbonyls), ωB97M-V is off by a mean of 0.25 eV (2.1%), which passes the limit of 3% that was set beforehand, as do its trends."], "members": [{"member": "e⁻ + HfF4(AsH3) → HfF4⁺ + AsH3 + 2 e⁻ (X = F)", "ωB97M-V": 14.35, "PBE0-D3(BJ)": 14.18, "r²SCAN-D4": 14.02, "B2GP-PLYP-D3(BJ)": 14.68, "CCSD(T)": 14.64}, {"member": "e⁻ + HfCl4(AsH3) → HfCl4⁺ + AsH3 + 2 e⁻ (X = Cl)", "ωB97M-V": 11.69, "PBE0-D3(BJ)": 11.56, "r²SCAN-D4": 11.45, "B2GP-PLYP-D3(BJ)": 11.85, "CCSD(T)": 11.78}, {"member": "e⁻ + Hf(OMe)4(AsH3) → Hf(OMe)4⁺ + AsH3 + 2 e⁻ (X = OMe, methoxo)", "ωB97M-V": 9.19, "PBE0-D3(BJ)": 9.02, "r²SCAN-D4": 8.82, "B2GP-PLYP-D3(BJ)": 9.34}], "agreement": {"margin": 0.05, "all methods": {"on_each_member's_sign": {"agree": 3, "disagree": 0}, "on_each_pair's_order": {"agree": 3, "disagree": 0}}, "PBE0-D3(BJ) against ωB97M-V": {"on_each_member's_sign": {"agree": 3, "disagree": 0}, "on_each_pair's_order": {"agree": 3, "disagree": 0}, "mean_difference": -0.157, "mean_absolute_difference_as_percent_of_the_mean_size": 1.3, "mean_absolute_difference_in_changes_between_members_as_percent_of_their_mean_size": 0.8}, "r²SCAN-D4 against ωB97M-V": {"on_each_member's_sign": {"agree": 3, "disagree": 0}, "on_each_pair's_order": {"agree": 3, "disagree": 0}, "mean_difference": -0.313, "mean_absolute_difference_as_percent_of_the_mean_size": 2.7, "mean_absolute_difference_in_changes_between_members_as_percent_of_their_mean_size": 2.5}, "B2GP-PLYP-D3(BJ) against ωB97M-V": {"on_each_member's_sign": {"agree": 3, "disagree": 0}, "on_each_pair's_order": {"agree": 3, "disagree": 0}, "mean_difference": 0.213, "mean_absolute_difference_as_percent_of_the_mean_size": 1.8, "mean_absolute_difference_in_changes_between_members_as_percent_of_their_mean_size": 3.5}, "CCSD(T) against ωB97M-V": {"on_each_member's_sign": {"agree": 2, "disagree": 0}, "on_each_pair's_order": {"agree": 1, "disagree": 0}, "mean_difference": 0.19, "mean_absolute_difference_as_percent_of_the_mean_size": 1.5, "mean_absolute_difference_in_changes_between_members_as_percent_of_their_mean_size": 7.5}}}, {"quantity": "the threshold at 0 K of dissociative attachment, with the electron on what remains, in eV", "methods_and_checks": ["A threshold is the least energy that an electron has to bring for the parts at rest, with no barrier or resonance calculated, and a negative one means that the step gives out energy. Single points in PySCF, in a triple-zeta basis with diffuse functions (quadruple zeta for CCSD(T)), on ωB97X-D3(BJ) structures, with a shared spin–orbit shift and, unless the value is vertical, zero-point energy. A member may never have been made. Each ion has the lowest form that any start reached. Other isomers weren't searched for, and may lie lower. Thresholds of attachment aren't checked against measurements."], "members": [{"member": "e⁻ + HfF4(AsH3) → HfF4⁻ + AsH3 (X = F)", "ωB97M-V": -0.07, "PBE0-D3(BJ)": -0.1, "r²SCAN-D4": -0.13, "B2GP-PLYP-D3(BJ)": 0.03, "CCSD(T)": -0.11}, {"member": "e⁻ + HfCl4(AsH3) → HfCl4⁻ + AsH3 (X = Cl)", "ωB97M-V": -0.9, "PBE0-D3(BJ)": -0.8, "r²SCAN-D4": -0.87, "B2GP-PLYP-D3(BJ)": -0.64, "CCSD(T)": -0.87}, {"member": "e⁻ + Hf(OMe)4(AsH3) → Hf(OMe)4⁻ + AsH3 (X = OMe, methoxo)", "ωB97M-V": 0.84, "PBE0-D3(BJ)": 0.78, "r²SCAN-D4": 0.68, "B2GP-PLYP-D3(BJ)": 0.99}], "agreement": {"margin": 0.05, "all methods": {"on_each_member's_sign": {"agree": 2, "disagree": 0, "too_close_to_tell": 1}, "on_each_pair's_order": {"agree": 3, "disagree": 0}}, "PBE0-D3(BJ) against ωB97M-V": {"on_each_member's_sign": {"agree": 3, "disagree": 0}, "on_each_pair's_order": {"agree": 3, "disagree": 0}, "mean_difference": 0.00333, "mean_absolute_difference_as_percent_of_the_mean_size": 10.5, "mean_absolute_difference_in_changes_between_members_as_percent_of_their_mean_size": 9.2}, "r²SCAN-D4 against ωB97M-V": {"on_each_member's_sign": {"agree": 3, "disagree": 0}, "on_each_pair's_order": {"agree": 3, "disagree": 0}, "mean_difference": -0.0633, "mean_absolute_difference_as_percent_of_the_mean_size": 13.8, "mean_absolute_difference_in_changes_between_members_as_percent_of_their_mean_size": 10.9}, "B2GP-PLYP-D3(BJ) against ωB97M-V": {"on_each_member's_sign": {"agree": 2, "disagree": 0, "too_close_to_tell": 1}, "on_each_pair's_order": {"agree": 3, "disagree": 0}, "mean_difference": 0.17, "mean_absolute_difference_as_percent_of_the_mean_size": 28.2, "mean_absolute_difference_in_changes_between_members_as_percent_of_their_mean_size": 9.2}, "CCSD(T) against ωB97M-V": {"on_each_member's_sign": {"agree": 2, "disagree": 0}, "on_each_pair's_order": {"agree": 1, "disagree": 0}, "mean_difference": -0.005, "mean_absolute_difference_as_percent_of_the_mean_size": 7.2, "mean_absolute_difference_in_changes_between_members_as_percent_of_their_mean_size": 8.4}}}]}